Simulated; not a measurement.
{"material": "Pd₂Sn with Au on 2 of 16 Pd sites", "family": "alloyed compounds of solder joints and wire bonds", "design": {"compound": "Pd2Sn", "pad_additive": "Au", "pad_percent": 10, "solder_additive": "none", "solder_percent": 30}, "formula": "Pd7AuSn4", "started_from": "a structure of the plain compound from a list of calculated crystals, which a learned potential may have relaxed", "space_group_of_that_start": "Pnma", "method": "r²SCAN, at 0 K, with the cell and atoms relaxed and without spin–orbit coupling", "check_against_measurements": {"summary": "For plain compounds the change of volume passed its check against diffraction, where differences between two missed by 1.6 percentage points (root mean square, 106 crystals), or 2.1 for those of Fe and Co (19). So did an additive's effect on it in alloys without Fe or Co, missing by 0.8 in 10 series. The heat was compared with calorimetry on 52 crystals, and on 11 additions, whose effects it missed by 3.7 kJ for each mole of atoms, against a bar of 2.5, and the energy above rivals is unchecked.", "properties": {"change of volume": {"bar": "missed, with an error in an additive's effect of 1.01 percentage points in alloys with Fe or Co, the only ones that missed, against a bar of 1 and 1.7 for predicting no change", "least_change_taken_as_resolved": "2.2 percentage points"}, "heat of reaction": {"bar": "missed, with an error in a change of 11 kJ for each mole of atoms, against a bar of 8 and 27 for predicting no change", "least_change_taken_as_resolved": "11.1 kJ/mol of atoms"}}}, "warnings": "The compound is in the lowest of the ordered structures that were tried, which isn't always the one that is known, and it may form only when hot or under pressure. Most measured compounds of Cu, Ni, Fe and Co give out more heat than is calculated, so a positive heat needn't mean that one doesn't form. The rivals are the elements and a list of binary compounds, calculated in the same way, with no solid solutions or ternary compounds. Phonons aren't tested.", "volume_change_on_forming_from_the_solid_elements_percent": -11.69, "heat_of_formation_kJ_per_mole_of_atoms": -48.75, "energy_above_its_rivals_kJ_per_mole_of_atoms": 2.34, "rivals_lowest_mixture_by_shares_of_the_atoms": {"Au": 0.083, "Pd2Sn": 0.75, "PdSn": 0.167}, "largest_move_of_an_atom_on_relaxing_angstrom": 0.16, "largest_strain_of_the_cells_shape_percent": 1.2, "passes_the_test_of_stability": true, "test_of_stability": "On relaxing, no atom moves by over 0.6 Å and the cell's shape strains by at most 12%. The crystal also lies at most 5 kJ for each mole of atoms above its rivals, or, if the compound without additives already lies above its own rivals, at most 5 kJ more than that.", "volume_cubic_angstrom_per_atom": 17.092, "density_g_per_cm3": 11.47, "structure_before_relaxing": {"cell_angstrom": [[5.7062, 0.0, 0.0], [0.0, 4.3695, 0.0], [0.0, 0.0, 8.2486]], "symbols": ["Sn", "Sn", "Sn", "Sn", "Au", "Pd", "Pd", "Pd", "Pd", "Pd", "Pd", "Pd"], "fractional_positions": [[0.7021, 0.5, 0.61648], [0.2979, 0.0, 0.38352], [0.2021, 0.5, 0.88352], [0.7979, 0.0, 0.11648], [0.05407, 0.5, 0.20591], [0.94593, 0.0, 0.79409], [0.55407, 0.5, 0.29409], [0.44593, 0.0, 0.70591], [0.16977, 0.5, 0.55536], [0.83023, 0.0, 0.44464], [0.66977, 0.5, 0.94464], [0.33023, 0.0, 0.05536]]}, "structure_after_relaxing": {"cell_angstrom": [[5.6718, 0.0, 0.0056], [0.0, 4.4175, 0.0], [0.008, 0.0, 8.186]], "symbols": ["Sn", "Sn", "Sn", "Sn", "Au", "Pd", "Pd", "Pd", "Pd", "Pd", "Pd", "Pd"], "fractional_positions": [[0.70976, 0.5, 0.61158], [0.31084, -0.0, 0.39627], [0.20919, 0.5, 0.88126], [0.77592, -0.0, 0.10594], [0.04371, 0.5, 0.2154], [0.95733, -0.0, 0.79138], [0.54561, 0.5, 0.2898], [0.46008, -0.0, 0.71303], [0.18061, 0.5, 0.55609], [0.82848, -0.0, 0.4391], [0.67534, 0.5, 0.93815], [0.30315, -0.0, 0.06199]]}, "additives_sites": "One ordered arrangement, the lowest that the learned potential PET-MAD found on relaxing candidates. It also gave the starting volume.", "unused_percentage": "Where the design's additive is \"none\", nothing is added, and the percentage beside it has no effect.", "run_times": ["search of arrangements with the learned potential PET-MAD, 2 runs (24 atoms): 32 to 39 s each on 16 vCPUs (AMD EPYC).", "r²SCAN relaxation of the cell, 3 runs (12 atoms): 230 to 333 s each on 16 vCPUs (Intel Xeon).", "r²SCAN bands in the DFT code (12 atoms): 67 s on 16 vCPUs (Intel Xeon)."]}